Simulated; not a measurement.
{"step": "MoCp(CO)(NO)* → MoCp(CO)* + NO*", "abbreviations": {"Cp": "cyclopentadienyl, C5H5"}, "face": "Mo(321)", "about": "Part of a network of reactions for the thermal atomic layer deposition of Mo on itself. The slab was cut from the crystal at rev-vdW-DF2's lattice (a = 3.149 Å), and is 8.2 Å thick, with its lowest 45% of atoms held. It has narrow (110) terraces, between close-packed steps. In rev-vdW-DF2's tests of this slab with Cl, CO and an adatom, a finer k-mesh than the energies' moved an energy of adsorption by up to 0.02 eV (0.9%), a wider cell (where the site was the same) by 0.010 eV (0.5%), and more held layers by 0.007 eV (0.4%), where the percentages are of those energies' mean size.", "method": "Plane-wave PAW DFT in our DFT code. rev-vdW-DF2 made the structures and vibrations, from starts that learned potentials proposed, and r²SCAN+rVV10, optB88-vdW and RPBE are single points on those structures. optB88-vdW is close kin to rev-vdW-DF2, so their agreement shows little, and RPBE has no dispersion, so it binds large fragments too weakly. A star marks what is adsorbed. Each fragment is alone in its cell on a clean face, where a film that grows is crowded and rough. Energies are electronic, with no zero-point energy unless they say so. The slab is Mo99, with its lowest 45 atoms held, in a cell of 1.67 nm² by 25 Å, with a dipole correction. Its k-mesh is 2×2 shifted for structures and 2×2 shifted for energies, which are extrapolated from a Gaussian smearing of 0.2 eV. Each energy had a search for lower electronic states. rev-vdW-DF2's also tested for a magnet, and the other methods have spin only where it found one. Wavenumbers are with the slab held still, so by the reduced mass the stretch of a bond to one of its atoms is too low, by up to about half where that atom is much the lighter. Reactants and products are each at their lowest found, and apart, from runs that aren't among those timed here. Atoms count as bonded within 1.22 times the sum of their covalent radii plus 0.1 Å, and hollows of different stacking aren't told apart.", "search": "The learned potential PET-MAD began 18 scans and 40 guesses with the bonds half made, and refined the lowest, which it also tried at 24 other places. Another learned potential climbed from 32 copies of the lowest tops. A second search began from a low pose of MoCp(CO)(NO)* that DFT had relaxed. DFT tried 5 of the lowest paths, and a lower one may exist. Moves between sites and conformers are taken to be faster than the step. One calculator jumped between all these structures, which is the likely cause of any warning on its trajectory's energy.", "known_errors": ["Against 15 barriers of small molecules on Ru, Rh, Ir and NiAl, derived from measurements (three are those of functionals that match molecular beams, one of them RPBE), the mean absolute error was 0.41 eV (46% of the mean size) in rev-vdW-DF2, 0.50 (55%) in r²SCAN+rVV10, 0.35 (39%) in optB88-vdW and 0.16 (18%) in RPBE. On average rev-vdW-DF2 put the 7 from the gas 0.56 eV (77%) too low, the 5 splittings on the surface 0.29 eV (31%) too low and the 3 recombinations 0.28 eV (22%) too high. In rev-vdW-DF2, 29 differences between them of over 0.2 eV (0.87 on average) were 58% off, and 86% had the right sign. So rev-vdW-DF2 missed our pass mark (0.2 eV and 25%, with differences under 50% off and 85% right in sign). RPBE met it. Trends between faces are barely tested. No measured case had a halogen, a precursor or a large ligand, or was on Mo or a silicide.", "In all 26 whole reactions that were checked against tabulated enthalpies (of metal halides, carbonyls and RuO₄), all four methods put the way from the gaseous precursor to the film too far uphill, by a mean 1.6 to 1.9 eV a molecule (47% to 57% of the mean size). Their spread doesn't show this error, and how it's shared among the steps is unknown.", "A random 162 steps were searched again on PET-MAD alone, about three times as hard and from another seed. In rev-vdW-DF2 its top was over 0.1 eV lower (about 14% of a typical barrier) in 24, and that much higher in 11. Only 10 of the lower ones were converged saddles that lead to the products, and those were at most 0.5 eV lower.", "As a test of the program alone, VASP made r²SCAN+rVV10 single points on the same structures for 1099 steps of smaller fragments without spin. Its barriers differed from our DFT code's by a mean 0.004 eV (0.6% of their mean size), and by at most 0.03."], "outcome": "The top is a saddle that was converged on DFT's forces, with a negative curvature along its mode. DFT relaxations from its two sides gave the structures before and after it. Those could stop at 0.05 eV/Å, so either may be a shelf and no true minimum.", "top_above_the_reactants_eV": {"rev-vdW-DF2": 0.48, "r²SCAN+rVV10": 0.46, "optB88-vdW": 0.46, "RPBE": 0.34, "range": "0.14 eV, 32% of their mean size (0.02 eV without RPBE)"}, "reaction_energy_eV": {"rev-vdW-DF2": -0.29, "r²SCAN+rVV10": -0.33, "optB88-vdW": -0.28, "RPBE": -0.56, "range": "0.28 eV, 77% of their mean size (0.05 eV without RPBE)", "signs": "agree"}, "rates": {"about": "By transition-state theory, at kT/h over the highest in free energy of the top and the two sides, with no tunnelling, diffusion or count of equivalent paths. Where two fragments meet, a constant is per site, and is to be multiplied by both coverages. The adsorbate's atoms vibrate harmonically on a rigid slab, with imaginary modes and those under 50 cm⁻¹ raised to that, which understates the entropy of what is loosely bound.", "°C": [200, 300, 400], "forward": {"rev-vdW-DF2_zero_point_change_to_the_top_eV": -0.03, "rev-vdW-DF2_prefactor_over_the_top_at_300_°C_per_s": "6.3e+12", "log10_rate_constant_per_s": {"rev-vdW-DF2": [8.0, 8.9, 9.5], "r²SCAN+rVV10": [8.2, 9.0, 9.6], "optB88-vdW": [8.2, 9.0, 9.6], "RPBE": [9.4, 10.1, 10.5], "range": [1.4, 1.2, 1.0], "range_without_RPBE": [0.2, 0.1, 0.1]}}, "backward": {"rev-vdW-DF2_zero_point_change_to_the_top_eV": -0.01, "rev-vdW-DF2_prefactor_over_the_top_at_300_°C_per_s": "3.1e+12", "log10_rate_constant_per_s": {"rev-vdW-DF2": [4.4, 5.8, 6.8], "r²SCAN+rVV10": [4.1, 5.6, 6.6], "optB88-vdW": [4.7, 6.1, 7.0], "RPBE": [2.9, 4.6, 5.8], "range": [1.8, 1.5, 1.2], "range_without_RPBE": [0.6, 0.5, 0.4]}}}, "in_rev-vdW-DF2": {"apart": {"MoCp(CO)(NO)*": "Mo to 6 Mo; C to 4 Mo; O to 3 Mo; N to 2 Mo; O to 2 Mo", "MoCp(CO)*": "Mo to 6 Mo; C to 4 Mo; O to 3 Mo", "NO*": "N to 3 Mo; O to 1 Mo"}, "along_the_path": {"before": {"eV_against_the_top_on_the_structures_mesh": -0.48, "parting_Mo1–N14_Å": 2.09, "bonded": "Mo to 6 Mo; C to 4 Mo; O to 3 Mo; N to 2 Mo; O to 2 Mo"}, "top": {"eV_against_the_top_on_the_structures_mesh": 0.0, "parting_Mo1–N14_Å": 2.73, "bonded": "Mo to 6 Mo; C to 4 Mo; O to 3 Mo; N to 3 Mo; O to 2 Mo"}, "after": {"eV_against_the_top_on_the_structures_mesh": -0.73, "parting_Mo1–N14_Å": 4.02, "bonded": "Mo to 6 Mo; C to 4 Mo; O to 3 Mo; N to 3 Mo; O to 2 Mo"}}, "at_the_top": {"bonds_to_the_slab_Å": {"Mo1–Mo(s)": [2.72, 2.77, 2.8, 3.0, 3.04, 3.23], "C12–Mo(s)": [2.2, 2.3, 2.33, 2.35], "O13–Mo(s)": [2.19, 2.28, 2.39], "N14–Mo(s)": [2.08, 2.14, 2.59], "O15–Mo(s)": [2.11, 2.11]}, "own_bonds_Å": {"Mo1–C2": 2.4, "Mo1–C4": 2.39, "C2–C4": 1.42, "Mo1–C6": 2.36, "C4–C6": 1.43, "Mo1–C8": 2.35, "C6–C8": 1.42, "Mo1–C10": 2.37, "C2–C10": 1.43, "C8–C10": 1.42, "Mo1–C12": 2.07, "C12–O13": 1.42, "N14–O15": 1.45}, "bader_charge_e": -2.31, "bader_charges_e": {"Mo1": 0.8, "C2": -0.11, "C4": -0.13, "C6": -0.12, "C8": -0.12, "C10": -0.12, "C12": -0.45, "O13": -1.07, "N14": -0.62, "O15": -0.7}, "work_function_eV": {"clean": 4.46, "with_it": 4.32}, "d_band_centre_of_the_bonded_atoms_when_clean_eV": -0.19, "largest_move_of_a_slab_atom_Å": 0.16, "wavenumbers_cm-1": "59i 52 68 90 135 148 166 200 300 306 313 323 328 337 349 371 442 459 509 579 582 747 778 803 815 817 820 824 879 890 993 1004 1046 1051 1113 1243 1349 1354 1408 1419 3123 3134 3145 3153 3162", "structure_Å": "Mo1 0.00 0.00 1.02; C2 0.81 1.09 3.00; H3 1.71 1.69 2.95; C4 -0.51 1.55 2.77; H5 -0.80 2.58 2.58; C6 -1.39 0.43 2.88; H7 -2.47 0.45 2.74; C8 -0.61 -0.72 3.18; H9 -0.99 -1.73 3.32; C10 0.75 -0.32 3.25; H11 1.61 -0.96 3.45; C12 -1.63 -1.06 0.32; O13 -2.14 -2.28 0.85; N14 2.73 0.15 1.03; O15 3.38 -1.01 1.62; Mo(s) -0.32 -0.80 -1.56; Mo(s) 2.03 0.61 -1.42; Mo(s) -2.38 0.78 -0.62; Mo(s) -0.04 2.19 -0.67; Mo(s) -0.19 -2.87 0.05; Mo(s) 2.06 -1.65 0.10; Mo(s) -2.75 -2.12 -1.46; Mo(s) -2.67 -4.34 0.01; Mo(s) 4.54 -0.17 0.07"}}, "notes": ["Whatever has over nine atoms other than H is in a wider cell than the rest. Each energy is taken against its own cell's clean slab."], "run_times": ["a search for a fragment's poses with the learned potential PET-MAD (114 atoms): 1,687 s on 16 vCPUs (AMD EPYC).", "a search for a step's saddles with the learned potential PET-MAD, 2 runs (114 atoms): 885 to 2,147 s each on 16 vCPUs (Intel Xeon).", "rev-vdW-DF2 search for a saddle and its ends in our DFT code, with the learned potential PET-MAD choosing the steps, 3 runs (114 atoms): 1,053 to 2,652 s each on 16 vCPUs (AMD EPYC).", "rev-vdW-DF2 relaxation of a slab in our DFT code (99 atoms): 82 s on 16 vCPUs (AMD EPYC).", "rev-vdW-DF2 single point on a slab in our DFT code, with a search for lower electronic states, 3 runs (99 to 114 atoms): 57 to 800 s each on 16 vCPUs (AMD EPYC).", "r²SCAN+rVV10 single point on a slab in our DFT code, with a search for lower electronic states, 2 runs (99 to 114 atoms): 197 to 765 s each on 16 vCPUs (AMD EPYC, Intel Xeon).", "optB88-vdW single point on a slab in our DFT code, with a search for lower electronic states, 2 runs (99 to 114 atoms): 90 to 145 s each on 16 vCPUs (AMD EPYC, Intel Xeon).", "RPBE single point on a slab in our DFT code, with a search for lower electronic states, 2 runs (99 to 114 atoms): 51 to 140 s each on 16 vCPUs (AMD EPYC, Intel Xeon).", "searches for saddles and their ends with a learned potential, and not DFT (114 atoms): 35 s on one shared H100.", "rev-vdW-DF2 force constants of an adsorbate by finite differences in our DFT code, 3 runs (114 atoms): 1,167 to 2,725 s each on 16 vCPUs (AMD EPYC, Intel Xeon)."]}